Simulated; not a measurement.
{"formula": "CaNi9Si2", "space_group": "I4_1/amd", "property": "optical response and colour of a metal", "method": {"name": "r²SCAN", "program": "dft", "known_error": "In our tests on 21 metals, its reflectance near 633 nm missed the measured one by 4 percentage points in the median, but by 19 to 28 in copper, TiN and AuAl₂, and in an earlier test by 38 in VN."}, "notes": ["The spectrum is that of independent particles, without local fields or spin–orbit coupling. The free electrons' damping isn't calculated, but taken as 0.1 eV. The transitions between bands are smeared by 0.1 eV, and their lifetimes, which would smooth peaks and dips, are left out.", "A reflectance is a flat surface's at normal incidence, and the colour is that of its mirror reflection in daylight. They and ε are means over polarisations. The film is free-standing and has that mean ε, and the sunlight is AM1.5G. The sphere is far smaller than the wavelength, and a value for a range is a mean over photon energy.", "The lowest plasmon is taken as the first energy at which ε₁ rises through zero with an ε₂ under 2, or under 5 if that zero is sharp. The strongest peak of energy loss can lie far higher. Over 8 eV ε₁ often grazes zero, so the plasmon can be many eV wide, and another zero could have counted. Its energy hasn't been tested against measurement."], "structure": {"origin_choice": 2, "cell": {"a": 9.682, "c": 6.128}, "sites": [["Ca", "4a", 0, 0.75, 0.125], ["Ni", "4b", 0, 0.25, 0.375], ["Ni", "32i", 0.1245, 0.0469, 0.1866], ["Si", "8d", 0, 0, 0.5]], "relaxed_in": "r²SCAN", "starting_structure": "a calculated one from the Open Quantum Materials Database"}, "values": {"unscreened_plasma_energy_of_free_electrons_eV": 3.03, "least_unscreened_plasma_energy_over_polarisations_eV": 2.84, "polarisation_of_plasmon_and_onset": "along c", "lowest_plasmon_eV": 15.57, "interband_onset_eV": null, "reflectance_percent": {"450 nm": 62, "550 nm": 63, "633 nm": 64, "650 nm": 64}, "permittivity_at_633_nm": {"ε1": -8.4, "ε2": 24}, "interband_ε2": {"0.5 eV": 80, "0.75 eV": 59, "1 eV": 48, "1.25 eV": 36, "1.5 eV": 31, "2 eV": 23, "3 eV": 10, "5 eV": 5.8}, "plasmonic_quality_−ε1/ε2_at_633_nm": 0.35, "colour_CIELAB": {"L*": 84, "a*": 0, "b*": 1, "C*": 1}, "sunlight_absorbed_by_an_opaque_piece_percent": 34, "daylight_through_a_10_nm_film_percent": 21, "width_of_hyperbolic_range_eV": 0.0, "absorption_of_a_small_sphere_in_water_um2_per_um3": {"400 to 700 nm": 16, "700 to 1350 nm": 4.1}, "mean_interband_ε2_from_800_to_2500_nm": 48}, "ground_state": {"method": "r²SCAN", "program": "dft", "energy_above_hull_meV_per_atom": 0, "magnetic_order": "none"}, "notes_on_the_results": {"notes": ["The free electrons' plasma energy is 3.03 eV (2.8 across c and 3.4 along c). The plasmon is given for light polarised along c, where the crystal conducts best. That polarisation's ε₁ first rises through zero at 6.58 eV, but with an ε₂ of 3.7 that is too damped to count as a plasmon. With such a loss a zero counts only if its width is under a fifth of its energy, and this one's width is more than that energy. The lowest zero that is sharp, or has little loss, is the plasmon at 15.57 eV.", "For light polarised along c, the ε₂ of the transitions between bands is already over 1 at 0.3 eV, the lowest energy that is looked at, so no onset is given. A clear window, in which it stays under 1 just above the plasmon, is looked for only where the plasmon lies under 5 eV.", "The absorption of a small sphere of it in water has no strong, clear peak between 0.5 and 5 eV, but rises to 67 μm² per μm³ by 5 eV. The sphere's plasmon needs ε₁ near −3.5 and a small ε₂.", "From 4.62 eV to 5.40 eV, ε₁ is negative for one polarisation and positive for another, and that is the widest of several such stretches. But to count as hyperbolic it has to be larger in size than ε₂ in both, and no such range is 0.05 eV wide. Within that stretch it comes nearest at 4.86 eV, where ε is 0.65 + 5.5i across c and −0.64 + 5.4i along c."]}, "run_times": {"this_property": ["r²SCAN single point with independent-particle optics (24 atoms, 256 k-points, 128-point k-mesh for the optics, 375 bands, k·p interpolation between the k-points): 2.5 min on 16 vCPUs (Intel Xeon)."]}}